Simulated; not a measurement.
{"fragment": "CH3OH", "formula": "CH4O", "face": "RhAl(110)", "about": "Part of a network of reactions for the thermal atomic layer deposition of RhAl on itself. The slab was cut from the crystal at rev-vdW-DF2's lattice (a = 2.990 Å), and is 6.4 Å thick, with its lowest 50% of atoms held and Al and Rh outermost. In rev-vdW-DF2 it had the lowest surface energy of 8 endings of 5 low-index faces that aren't polar, each in its smallest cell, at chemical potentials midway between those of the film's equilibria with its two neighbouring solids. In rev-vdW-DF2's tests of this slab with Cl, CO and an adatom, a finer k-mesh than the energies' moved an energy of adsorption by up to 0.04 eV (2.3%), a wider cell (where the site was the same) by 0.009 eV (0.5%), and more held layers by 0.06 eV (3.7%), where the percentages are of those energies' mean size.", "method": "Plane-wave PAW DFT. rev-vdW-DF2 made the structures and vibrations, from starts that learned potentials proposed, and r²SCAN+rVV10, optB88-vdW and RPBE are single points on those structures. optB88-vdW is close kin to rev-vdW-DF2, so their agreement shows little, and RPBE has no dispersion, so it binds large fragments too weakly. A star marks what is adsorbed. Each fragment is alone in its cell on a clean face, where a film that grows is crowded and rough. Energies are electronic, with no zero-point energy unless they say so. The slab is Al32Rh32, with its lowest 32 atoms held, in a cell of 1.01 nm² by 22.5 Å, with a dipole correction. Its k-mesh is 2×2 shifted for structures and 3×3 for energies, which are extrapolated from a Gaussian smearing of 0.2 eV. Each energy had a search for lower electronic states. rev-vdW-DF2's also tested for a magnet, and the other methods have spin only where it found one. Free molecules and solids were relaxed in rev-vdW-DF2 too, in cells and meshes of their own, and each method has one cutoff for them and the slab. Atoms count as bonded within 1.22 times the sum of their covalent radii plus 0.1 Å, and hollows of different stacking aren't told apart. Wavenumbers are with the slab held still, so by the reduced mass the stretch of a bond to one of its atoms is too low, by up to about half where that atom is much the lighter.", "search": "The learned potential PET-MAD relaxed 40 starts, which were made by docking it at random sites. It then tried 16 changes to the lowest. Another learned potential relaxed 96 more starts. DFT relaxed 5 of the proposed structures.", "known_errors": ["Against 9 binding energies of H, O and small molecules on Ru, Rh and Ir, derived from measurements, the mean absolute error was 0.33 eV (29% of the mean size) in rev-vdW-DF2, 0.49 (43%) in r²SCAN+rVV10, 0.33 (29%) in optB88-vdW and 0.29 (25%) in RPBE. In rev-vdW-DF2, all of them were too strong. RPBE's error is mostly that of NH₃ and two alkanes, which it binds too weakly or not at all. In rev-vdW-DF2, 7 differences between them of over 0.2 eV (0.61 on average) were 25% off, and 100% had the right sign. So rev-vdW-DF2 missed our pass mark (0.2 eV and 25%, with differences under 50% off and 85% right in sign). Trends between faces are barely tested. No measured case had a halogen, a precursor or a large ligand, or was on Mo or a compound.", "A random 75 early fragments were searched again, about three times as hard and from another seed. In rev-vdW-DF2 that found a state over 0.1 eV lower (3% of a mean formation energy) in 6 of them, by at most 0.8 eV. The larger ones among them had had about 50 to 65 starts on PET-MAD, where later ones have 112."], "adsorption_energy_eV": {"reaction": "CH3OH(g) → CH3OH*", "rev-vdW-DF2": -0.7, "r²SCAN+rVV10": -0.78, "optB88-vdW": -0.75, "RPBE": -0.17, "range": "0.61 eV, 102% of their mean size (0.08 eV without RPBE)", "signs": "agree"}, "formation_energy_eV": {"reaction": "CH4(g) + H2O(g) → CH3OH* + H2(g)", "rev-vdW-DF2": 0.47, "r²SCAN+rVV10": 0.5, "optB88-vdW": 0.4, "RPBE": 1.12, "range": "0.72 eV, 116% of their mean size (0.10 eV without RPBE)", "signs": "agree"}, "desorption": {"about": "Whole, by detailed balance with an ideal gas, assuming that every collision sticks with no barrier, on 15 sites a nm². It may react sooner. The adsorbate's atoms vibrate harmonically on a rigid slab, with imaginary modes and those under 50 cm⁻¹ raised to that, which understates the entropy of what is loosely bound.", "°C": [200, 300, 400], "rev-vdW-DF2_zero_point_change_on_adsorbing_eV": 0.04, "free_energy_of_adsorption_at_10_Pa_eV": {"rev-vdW-DF2": [0.47, 0.7, 0.93], "r²SCAN+rVV10": [0.39, 0.62, 0.85], "optB88-vdW": [0.42, 0.65, 0.88]}, "log10_rate_constant_per_s": {"rev-vdW-DF2": [9.1, 10.3, 11.0], "r²SCAN+rVV10": [8.4, 9.6, 10.5], "optB88-vdW": [8.7, 9.8, 10.7], "range": [0.7, 0.7, 0.5]}, "unbound_at_this_structure_or_too_weakly_bound_for_a_rate_in": ["RPBE"]}, "in_rev-vdW-DF2": {"bonded": "O to 1 Al", "bonds_to_the_slab_Å": {"O5–Al(s)": [2.03]}, "own_bonds_Å": {"C1–H2": 1.1, "C1–H3": 1.1, "C1–H4": 1.1, "C1–O5": 1.46, "O5–H6": 0.98}, "bader_charge_e": -0.11, "bader_charges_e": {"C1": 0.42, "H2": 0.03, "H3": 0.03, "H4": 0.05, "O5": -1.21, "H6": 0.56}, "work_function_eV": {"clean": 5.05, "with_it": 4.2}, "largest_move_of_a_slab_atom_Å": 0.2, "wavenumbers_cm-1": "48 71 94 141 176 263 488 933 1038 1128 1284 1408 1432 1441 2946 3031 3061 3457", "poses_and_their_eV_above_it_on_the_structures_mesh": [["O to 1 Al", 0.0], ["O to 1 Rh", 0.23]], "structure_Å": "C1 0.00 0.00 3.16; H2 0.25 -0.31 4.18; H3 0.31 1.04 2.97; H4 -1.08 -0.10 2.97; O5 0.65 -0.90 2.22; H6 1.62 -0.92 2.34; Al(s) 0.42 -0.80 0.20"}, "run_times": ["a search for a fragment's poses with the learned potential PET-MAD (70 atoms): 177 s on 16 vCPUs (Intel Xeon).", "relaxations with a learned potential, and not DFT (70 atoms): 16 s on one shared H100.", "rev-vdW-DF2 relaxation of a slab, 6 runs (64 to 70 atoms): 21 to 233 s each on 16 vCPUs (AMD EPYC, Intel Xeon).", "rev-vdW-DF2 single point on a slab, with a search for lower electronic states, 3 runs (64 to 70 atoms): 12 to 352 s each on 16 vCPUs (AMD EPYC, Intel Xeon).", "r²SCAN+rVV10 single point on a slab, with a search for lower electronic states, 2 runs (64 to 70 atoms): 55 to 260 s each on 16 vCPUs (AMD EPYC, Intel Xeon).", "optB88-vdW single point on a slab, with a search for lower electronic states, 2 runs (64 to 70 atoms): 19 to 22 s each on 16 vCPUs (AMD EPYC).", "RPBE single point on a slab, with a search for lower electronic states, 2 runs (64 to 70 atoms): 16 to 24 s each on 16 vCPUs (AMD EPYC, Intel Xeon).", "rev-vdW-DF2 force constants of an adsorbate by finite differences in the DFT code (70 atoms): 327 s on 16 vCPUs (AMD EPYC)."]}